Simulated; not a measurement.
{"formula": "CdIn4As4S", "space_group": "R3m", "property": "quasiparticle band gap", "method": {"name": "G₀W₀ from HSE06, without phonons or spin–orbit coupling, but for the values that name the coupling", "program": "dft", "known_error": "In our tests on six crystals whose gaps in r²SCAN are too narrow to start from, G₀W₀ from HSE06 without spin–orbit coupling was 0.1 to 0.5 eV wider than the measured gap."}, "notes": ["For the gap with spin–orbit coupling, each band edge is moved as the coupling moves it in r²SCAN.", "The DFT code gives the quasiparticle levels, and our own scripts extrapolate them in plane waves and k-points and interpolate them onto a denser mesh of k-points."], "values": {"band_gap_eV": 0.59, "gap_type": "direct", "valence_top_at": "Γ", "conduction_bottom_at": "Γ", "least_direct_gap_eV": 0.59, "numerical_error_eV": 0.06, "quasiparticle_weight_at_valence_top": 0.74, "quasiparticle_weight_at_conduction_bottom": 0.76, "gap_between_the_same_states_in_HSE06_eV": 0.48, "gap_between_the_same_states_with_bare_exchange_eV": 4.9, "band_gap_with_spin_orbit_eV": 0.48, "least_direct_gap_with_spin_orbit_eV": 0.48}, "structure": {"cell": {"a": 4.275, "c": 52.262}, "sites": [["Cd", "3a", 0, 0, 0], ["In", "3a", 0, 0, 0.1996], ["In", "3a", 0, 0, 0.3983], ["In", "3a", 0, 0, 0.6003], ["In", "3a", 0, 0, 0.7988], ["As", "3a", 0, 0, 0.1489], ["As", "3a", 0, 0, 0.5496], ["As", "3a", 0, 0, 0.7481], ["As", "3a", 0, 0, 0.9504], ["S", "3a", 0, 0, 0.3504]], "relaxed_in": "r²SCAN+rVV10", "starting_structure": "a calculated one from the Materials Project"}, "ground_state": {"method": "r²SCAN+rVV10", "program": "dft", "energy_above_hull_meV_per_atom": 13, "band_gap_eV": 0.16, "magnetic_order": "none"}, "notes_on_the_results": {"notes": ["On 49 k-points, with the screening and the empty bands cut off at 100 eV, G₀W₀'s gap is an unconverged 0.60 eV. Extrapolating the mesh, from 25 and 49 points, changes that by +0.04 eV. Extrapolating the basis, by runs with harder PAW files and cutoffs of up to 260 eV on a coarser mesh, and by a remainder that is fitted to higher cutoffs in small cells, changes it by −0.05 eV. The numerical error is about ±0.06 eV, mostly from the basis.", "With the coupling, r²SCAN's least direct gap is 0.09 eV. Its bands are taken not to be inverted, since the states on the gap's two sides don't exchange their weights on the elements."]}, "run_times": {"this_property": ["G₀W₀@HSE06 quasiparticle energies with their ground state, 5 runs (10 atoms): from 24 s (4 k-points, 759 bands, 105 eV screening cutoff) to 93 s (49 k-points, 695 bands, 100 eV screening cutoff) on 16 vCPUs, summing to 4.3 min.", "G₀W₀@HSE06 quasiparticle energies with their ground state (10 atoms, 4 k-points, 695 bands, 100 eV screening cutoff): 29 s on 4 vCPUs (AMD EPYC).", "r²SCAN+rVV10 single point with band energies (10 atoms, 100 k-points, bands at 7 k-points): 12 s on 4 vCPUs (Intel Xeon 6975P-C).", "r²SCAN single point, 2 runs (10 atoms): 8 s (49 k-points) and 16 s (169 k-points) on 4 vCPUs (AMD EPYC).", "r²SCAN single point with band energies, 4 runs (10 atoms): from 12 s (100 k-points, bands at 8 k-points) to 32 s (100 k-points, bands at 55 k-points) on 4 vCPUs (AMD EPYC), summing to 75 s.", "r²SCAN+SOC single point with band energies, 2 runs (10 atoms, 64 k-points): 19 s (bands at 7 k-points) and 25 s (with a search for the band edges over many further k-points) on 16 vCPUs (AMD EPYC).", "Together these used 89 vCPU-minutes."]}}